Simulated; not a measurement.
{"step": "AlH2(Me-amd)* → AlH2* + Me-amd*", "abbreviations": {"Me-amd": "N,N'-dimethylacetamidinate, C4H9N2"}, "face": "θ-CuAl₂(101)", "about": "Part of a network of reactions for the thermal atomic layer deposition of CuAl2 on itself. The slab was cut from the crystal at rev-vdW-DF2's lattice (a = 6.044, c = 4.870 Å), and is 6.3 Å thick, with its lowest 42% of atoms held and Al and Cu outermost. In rev-vdW-DF2 its surface energy is 20% above that of the lowest face that was tried, (001), at chemical potentials midway between those of the film's equilibria with its two neighbouring solids. In rev-vdW-DF2's tests of this slab with Cl, CO and an adatom, a finer k-mesh than the energies' moved an energy of adsorption by up to 0.03 eV (2.5%), a wider cell (where the site was the same) by 0.01 eV (1.1%), and more held layers by 0.11 eV (10.4%), where the percentages are of those energies' mean size. By rev-vdW-DF2's static energies this ending would take up more Al even at the film's Al-poor limit, so a lone fragment here binds to a face that would probably be partly covered. The film is taken to be this form of the crystal, though it may grow in another, or be amorphous.", "method": "Plane-wave PAW DFT in our DFT code. rev-vdW-DF2 made the structures and vibrations, from starts that learned potentials proposed, and r²SCAN+rVV10, optB88-vdW and RPBE are single points on those structures. optB88-vdW is close kin to rev-vdW-DF2, so their agreement shows little, and RPBE has no dispersion, so it binds large fragments too weakly. A star marks what is adsorbed. Each fragment is alone in its cell on a clean face, where a film that grows is crowded and rough. Energies are electronic, with no zero-point energy unless they say so. The slab is Al48Cu24, with its lowest 30 atoms held, in a cell of 1.41 nm² by 25 Å, with a dipole correction. Its k-mesh is 2×2 shifted for structures and 3×3 shifted for energies, which are extrapolated from a Gaussian smearing of 0.2 eV. Each energy had a search for lower electronic states. rev-vdW-DF2's also tested for a magnet, and the other methods have spin only where it found one. Wavenumbers are with the slab held still, so by the reduced mass the stretch of a bond to one of its atoms is too low, by up to about half where that atom is much the lighter. Reactants and products are each at their lowest found, and apart, from runs that aren't among those timed here. Free molecules and solids were relaxed in rev-vdW-DF2 too, in cells and meshes of their own, and each method has one cutoff for them and the slab. Atoms count as bonded within 1.22 times the sum of their covalent radii plus 0.1 Å, and hollows of different stacking aren't told apart.", "search": "The learned potential PET-MAD began 32 scans, and refined the lowest, which it also tried at 24 other places. Another learned potential climbed from 32 copies of the lowest tops. DFT tried 2 of the lowest paths, and a lower one may exist. Moves between sites and conformers are taken to be faster than the step. One calculator jumped between all these structures, which is the likely cause of any warning on its trajectory's energy.", "known_errors": ["Against 15 barriers of small molecules on Ru, Rh, Ir and NiAl, derived from measurements (three are those of functionals that match molecular beams, one of them RPBE), the mean absolute error was 0.41 eV (46% of the mean size) in rev-vdW-DF2, 0.50 (55%) in r²SCAN+rVV10, 0.35 (39%) in optB88-vdW and 0.16 (18%) in RPBE. On average rev-vdW-DF2 put the 7 from the gas 0.56 eV (77%) too low, the 5 splittings on the surface 0.29 eV (31%) too low and the 3 recombinations 0.28 eV (22%) too high. In rev-vdW-DF2, 29 differences between them of over 0.2 eV (0.87 on average) were 58% off, and 86% had the right sign. So rev-vdW-DF2 missed our pass mark (0.2 eV and 25%, with differences under 50% off and 85% right in sign). RPBE met it. Trends between faces are barely tested. No measured case had a halogen, a precursor or a large ligand, or was on Mo or a silicide.", "In all 26 whole reactions that were checked against tabulated enthalpies (of metal halides, carbonyls and RuO₄), all four methods put the way from the gaseous precursor to the film too far uphill, by a mean 1.6 to 1.9 eV a molecule (47% to 57% of the mean size). Their spread doesn't show this error, and how it's shared among the steps is unknown.", "A random 162 steps were searched again on PET-MAD alone, about three times as hard and from another seed. In rev-vdW-DF2 its top was over 0.1 eV lower (about 14% of a typical barrier) in 24, and that much higher in 11. Only 10 of the lower ones were converged saddles that lead to the products, and those were at most 0.5 eV lower.", "As a test of the program alone, VASP made r²SCAN+rVV10 single points on the same structures for 1099 steps of smaller fragments without spin. Its barriers differed from our DFT code's by a mean 0.004 eV (0.6% of their mean size), and by at most 0.03."], "outcome": "The top is a saddle that was converged on DFT's forces, with a negative curvature along its mode. DFT relaxations from its two sides gave the structures before and after it. Those could stop at 0.05 eV/Å, so either may be a shelf and no true minimum.", "top_above_the_reactants_eV": {"rev-vdW-DF2": 0.37, "r²SCAN+rVV10": 0.35, "optB88-vdW": 0.37, "RPBE": 0.31, "range": "0.06 eV, 17% of their mean size (0.02 eV without RPBE)"}, "top_above_the_free_molecule_eV": {"rev-vdW-DF2": -1.23, "r²SCAN+rVV10": -1.53, "optB88-vdW": -1.25, "RPBE": 0.07, "range": "1.60 eV, 157% of their mean size (0.30 eV without RPBE)", "signs": "differ, but only by RPBE's"}, "reaction_energy_eV": {"rev-vdW-DF2": 0.29, "r²SCAN+rVV10": 0.39, "optB88-vdW": 0.31, "RPBE": 0.08, "range": "0.31 eV, 116% of their mean size (0.10 eV without RPBE)", "signs": "agree"}, "rates": {"about": "By transition-state theory, at kT/h over the highest in free energy of the top and the two sides, with no tunnelling, diffusion or count of equivalent paths. Where two fragments meet, a constant is per site, and is to be multiplied by both coverages. The adsorbate's atoms vibrate harmonically on a rigid slab, with imaginary modes and those under 50 cm⁻¹ raised to that, which understates the entropy of what is loosely bound.", "°C": [200, 300, 400], "forward": {"rev-vdW-DF2_zero_point_change_to_the_top_eV": -0.06, "rev-vdW-DF2_prefactor_over_the_top_at_300_°C_per_s": "1.5e+13", "log10_rate_constant_per_s": {"rev-vdW-DF2": [9.9, 10.5, 10.9], "r²SCAN+rVV10": [10.0, 10.6, 11.1], "optB88-vdW": [9.8, 10.5, 10.9], "RPBE": [10.5, 11.0, 11.4], "range": [0.7, 0.5, 0.5], "range_without_RPBE": [0.2, 0.1, 0.2]}}, "backward": {"rev-vdW-DF2_zero_point_change_to_the_top_eV": -0.02, "rev-vdW-DF2_prefactor_over_the_top_at_300_°C_per_s": "3.7e+12", "log10_rate_constant_per_s": {"rev-vdW-DF2": [11.9, 12.0, 12.1], "r²SCAN+rVV10": [13.0, 13.0, 12.9], "optB88-vdW": [12.0, 12.1, 12.2], "RPBE": [10.3, 10.7, 11.0], "range": [2.7, 2.3, 1.9], "range_without_RPBE": [1.1, 1.0, 0.8]}}, "from_the_gas": {"about": "Of an ideal gas that is trapped at every collision, and then either leaves or takes this step, on 15 sites a nm².", "collisions_per_site_and_s_at_10_Pa": [7600.0, 6900.0, 6300.0], "log10_chance_per_collision": {"rev-vdW-DF2": [0.0, 0.0, 0.0], "r²SCAN+rVV10": [0.0, 0.0, 0.0], "optB88-vdW": [0.0, 0.0, 0.0], "RPBE": [-7.5, -7.2, -7.0], "range": [7.5, 7.2, 7.0], "range_without_RPBE": [0.0, 0.0, 0.0]}}}, "in_rev-vdW-DF2": {"apart": {"AlH2(Me-amd)*": "Al to 3 Al and 1 Cu; N to 1 Al; H to 1 Al", "AlH2*": "Al to 2 Al and 1 Cu; H to 1 Al", "Me-amd*": "N to 1 Al (×2)"}, "along_the_path": {"before": {"eV_against_the_top_on_the_structures_mesh": -0.32, "parting_Al1–N6_Å": 1.96, "bonded": "Al to 2 Al and 1 Cu; N to 1 Al; H to 1 Al"}, "top": {"eV_against_the_top_on_the_structures_mesh": 0.0, "parting_Al1–N6_Å": 2.68, "bonded": "Al to 3 Al and 1 Cu; N to 1 Al (×2); C to 1 Al; H to 1 Al"}, "after": {"eV_against_the_top_on_the_structures_mesh": -0.08, "parting_Al1–N6_Å": 3.32, "bonded": "Al to 3 Al and 1 Cu; N to 1 Al; C to 1 Al; N to 1 Al and 1 Cu; H to 1 Al"}}, "at_the_top": {"bonds_to_the_slab_Å": {"Al1–Cu(s)": [2.33], "Al1–Al(s)": [2.84, 2.94, 2.97], "N6–Al(s)": [2.02], "C7–Al(s)": [2.44], "N12–Al(s)": [2.0], "H17–Al(s)": [1.87]}, "own_bonds_Å": {"C2–N6": 1.46, "N6–C7": 1.34, "C7–C8": 1.49, "C7–N12": 1.34, "N12–C13": 1.45, "Al1–H17": 1.7, "Al1–H18": 1.6}, "bader_charge_e": -0.63, "bader_charges_e": {"Al1": 1.82, "C2": 0.33, "N6": -1.38, "C7": 0.97, "C8": 0.01, "N12": -1.35, "C13": 0.34}, "work_function_eV": {"clean": 4.6, "with_it": 3.79}, "d_band_centre_of_the_bonded_atoms_when_clean_eV": -3.3, "largest_move_of_a_slab_atom_Å": 0.39, "wavenumbers_cm-1": "97i 56 83 95 109 132 146 153 167 175 193 218 259 289 316 332 401 479 541 555 561 585 790 935 983 1005 1043 1083 1091 1109 1131 1200 1343 1362 1387 1410 1411 1420 1428 1431 1435 1438 1464 1493 1823 2899 2902 2950 2960 2968 2985 3001 3002 3066", "structure_Å": "Al1 0.00 0.00 1.72; C2 3.14 -0.67 2.51; H3 2.84 -0.43 3.55; H4 3.20 0.27 1.96; H5 4.15 -1.11 2.52; N6 2.18 -1.55 1.87; C7 1.86 -2.72 2.45; C8 2.20 -3.06 3.87; H9 1.90 -4.08 4.12; H10 3.28 -2.96 4.02; H11 1.70 -2.36 4.56; N12 1.19 -3.51 1.61; C13 0.42 -4.64 2.09; H14 -0.16 -5.05 1.25; H15 1.06 -5.45 2.48; H16 -0.30 -4.34 2.87; H17 1.14 1.19 1.32; H18 -0.17 -0.20 3.30; Al(s) 1.42 1.00 -0.52; Cu(s) -0.64 -0.76 -0.39; Al(s) 1.31 -2.15 0.14; Al(s) -1.97 1.36 0.02"}}, "notes": ["No barrier was sought between the gas and its adsorbed state.", "In r²SCAN+rVV10 the top lies below the reactants or the products, so the barrier is only the rise to the higher of those."], "run_times": ["a search for a fragment's poses with the learned potential PET-MAD (90 atoms): 747 s on 16 vCPUs (AMD EPYC).", "a search for a step's saddles with the learned potential PET-MAD (90 atoms): 1,190 s on 16 vCPUs (AMD EPYC).", "rev-vdW-DF2 search for a saddle and its ends in our DFT code, with the learned potential PET-MAD choosing the steps (90 atoms): 607 s on 16 vCPUs (AMD EPYC).", "rev-vdW-DF2 relaxation of a slab in our DFT code (72 atoms): 53 s on 16 vCPUs (Intel Xeon).", "rev-vdW-DF2 single point on a slab in our DFT code, with a search for lower electronic states, 3 runs (72 to 90 atoms): 18 to 321 s each on 16 vCPUs (AMD EPYC, Intel Xeon).", "r²SCAN+rVV10 single point on a slab in our DFT code, with a search for lower electronic states, 2 runs (72 to 90 atoms): 289 to 322 s each on 16 vCPUs (Intel Xeon).", "optB88-vdW single point on a slab in our DFT code, with a search for lower electronic states, 2 runs (72 to 90 atoms): 32 to 96 s each on 16 vCPUs (Intel Xeon).", "RPBE single point on a slab in our DFT code, with a search for lower electronic states, 2 runs (72 to 90 atoms): 27 to 78 s each on 16 vCPUs (AMD EPYC, Intel Xeon).", "searches for saddles and their ends with a learned potential, and not DFT (90 atoms): 20 s on one shared H100.", "rev-vdW-DF2 force constants of an adsorbate by finite differences in our DFT code, 3 runs (90 atoms): 598 to 1,613 s each on 16 vCPUs (Intel Xeon)."]}